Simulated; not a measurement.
{"formula": "KNa2ScBr6", "space_group": "R3", "property": "relaxed structure and formation energy", "method": {"name": "r²SCAN+rVV10", "program": "dft"}, "notes": ["A learned potential took the relaxation's first steps, and DFT finished it. No distortion of lower symmetry was looked for, except any that an order of spins or orbitals brings, so the crystal may be unstable against one.", "The hull is built from a list of measured and predicted phases of these elements, in the same method. Most of those were relaxed by a learned potential and then loosely by DFT, which in a few left the potential's cell as it was.", "In our tests the cohesive energies of 22 transition metals missed by 0.4 eV per atom on average, and a compound carries its elements' errors in proportion.", "A label such as Na1 counts that element's sites, in the structure's order.", "The formation energy is relative to bcc K, bcc Na, hcp Sc (ferromagnetic in r²SCAN+rVV10, unlike the real metal; the moments lower that metal by about 40 meV per Sc atom) and solid Br₂.", "Our list of phases has no other structure of this formula, so none was compared.", "The gap of a halide in r²SCAN+rVV10 is typically 25 to 35% too narrow, by our tests."], "structure": {"cell": {"a": 7.304, "c": 19.949}, "sites": [["K", "3a", 0, 0, 0], ["Na", "3a", 0, 0, 0.1911], ["Na", "3a", 0, 0, 0.7066], ["Sc", "3a", 0, 0, 0.5154], ["Br", "9b", 0.0327, 0.3583, 0.1087], ["Br", "9b", 0.0657, 0.702, 0.2645]], "relaxed_in": "r²SCAN+rVV10", "before_relaxation": {"source": "a calculated one from the Alexandria database", "space_group": "R3", "cell": {"a": 7.492, "c": 20.339}, "sites": [["K", "3a", 0, 0, 0], ["Na", "3a", 0, 0, 0.1949], ["Na", "3a", 0, 0, 0.7095], ["Sc", "3a", 0, 0, 0.5161], ["Br", "9b", 0.0378, 0.3612, 0.1109], ["Br", "9b", 0.0683, 0.6977, 0.2645]]}}, "values": {"formation_energy_eV_per_atom": -1.876, "energy_above_hull_meV_per_atom": 35, "cohesive_energy_eV_per_atom": 3.51, "band_gap_eV": 3.81, "gap_is_direct": true, "least_direct_gap_eV": 3.81, "density_g_per_cm3": 3.29, "volume_Å3_per_atom": 30.72, "magnetic_order": "none", "dimensions_of_bonding": 3, "is_polar": true, "nearest_neighbours_Å": {"Sc–Br": 2.66, "Na–Br": 2.86, "K–Br": 3.13}, "neighbours": {"K": "6 Br (3 at 3.13 and 3 at 3.31 Å) [KBr₆ octahedron, angles 82 to 102°]", "Na1": "6 Br (3 at 2.86 and 3 at 3.00 Å) [NaBr₆ octahedron, angles 77 to 96°]", "Na2": "6 Br (3 at 2.93 and 3 at 3.02 Å) [NaBr₆ octahedron, angles 74 to 100°]", "Sc": "6 Br at 2.66 Å [ScBr₆ octahedron, angles 86 to 95°]", "Br1": "1 Sc at 2.66 Å, 2 Na at 2.93 and 3.00 Å and 1 K at 3.31 Å", "Br2": "1 Sc at 2.66 Å, 2 Na at 2.86 and 3.02 Å and 1 K at 3.13 Å"}, "shortest_distances_of_other_pairs_Å": {"K–Na": 3.81, "Na–Sc": 3.82}, "lowest_mixture_of_other_formulas": [{"formula": "K2NaScBr6", "space_group": "P2_1/c", "share_of_atoms": 0.5, "formation_energy_eV_per_atom": -1.96, "structure_is_from": "OQMD"}, {"formula": "NaBr", "space_group": "Fm-3m", "share_of_atoms": 0.3, "formation_energy_eV_per_atom": -1.8, "structure_is_from": "the Materials Project"}, {"formula": "ScBr3", "space_group": "R-3", "share_of_atoms": 0.2, "formation_energy_eV_per_atom": -1.954, "structure_is_by_analogy": true}], "energy_above_that_mixture_meV_per_atom": 35}, "notes_on_the_results": {"notes": ["Through its 6 Br, Na1 shares edges with 3 Sc, and corners with 6 Na (Na–Br–Na 122 to 143°). Through its 6 Br, Na2 shares a face with 1 Sc, and corners with 6 Na (Na–Br–Na 122 to 143°) and 3 Sc. Through its 6 Br, Sc shares a face with 1 Na, edges with 3 Na, and corners with 3 Na. That count leaves out K.", "No moments survive from a start with parallel spins.", "The band gap is direct, at Γ. The valence bands are as high at a point near k = (0.47, −0.18, 0.51), to within 0.01 eV. Here k is in the reciprocal axes of the conventional cell."], "on_the_method": {"known_error": "On compounds with a large volume per atom in our tests, it missed measured formation enthalpies by 0.06 eV per atom and volumes by 1.7% on average. Its competing phases and elements may have used any of our builds. Put on one zero, their energies agreed within 0.13 meV per atom in nine of ten, but about one magnetic run in fifty ended in another state."}}, "run_times": {"relaxation_and_ground_state": ["The learned potential PET-MAD, first guess at the structure, which DFT may not use (10 atoms): 9 s on 4 vCPUs (AMD EPYC).", "r²SCAN+rVV10 single point, 2 runs (10 atoms): 20 s (5×5×5 k-mesh) and 27 s (3×3×3 k-mesh, spin-polarised) on 4 vCPUs (Intel Xeon).", "r²SCAN+rVV10 relaxation (10 atoms, 3×3×3 k-mesh, 5 steps): 20 s on 4 vCPUs (Intel Xeon).", "r²SCAN+rVV10 single point with band energies (10 atoms, 50 k-points, bands at 41 k-points): 14 s on 16 vCPUs (Intel Xeon).", "r²SCAN+rVV10 single point with band energies, 2 runs (10 atoms, 50 k-points): 29 s (bands at 15 k-points) and 43 s (bands at 35 k-points) on 4 vCPUs (Intel Xeon).", "Together these used 14 vCPU-minutes."]}}